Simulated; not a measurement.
{"what": "Modifying a surface, as before an etch: added Br, on bare Pt(111)", "coverage": "9 Br atoms in the cell, which is 11.2 per nm², or 3/4 for each (1×1) cell of the unreconstructed face", "series": "The coverage changes, through 1, 3, 4, 6, 9 and 12 in the cell.", "method": "Plane-wave PAW DFT in our DFT code, with a smooth cutoff centred on 570 eV, a shifted 4×4 mesh, a dipole correction, and Gaussian smearing of 0.2 eV, extrapolated to zero. Slabs and gases were relaxed in r²SCAN+rVV10. RPBE and rev-vdW-DF2 are single points on the r²SCAN+rVV10 structures and lattice, and of those only rev-vdW-DF2 has dispersion. The cell keeps the untreated lattice, so a modified layer can be strained. Energies have no zero-point, thermal or spin–orbit terms, and none is a barrier. Each slab's energy had a search for lower electronic states, spin-polarised ones included. Each gas is the lowest of a few shapes, in each functional's own lowest spin, which needn't be the measured ground state.", "starting_surface": "Pt₆₀, over 80.1 Å². The slab was cut from the bulk crystal, with 5 atomic layers. The lowest 2 are held at the bulk's places.", "search": "Basin hopping with short anneals, on the learned potentials PET-MAD-XS and PET-MAD-S (1.6), which have no spin, tried 11,715 structures, with the added atoms on the surface, in its bonds and beneath it. From the lowest, 200 more were tried on another learned potential. The lowest structures on like materials, at a lower coverage (repeated at other sites) and with other added elements were also tried here, first on a learned potential. The surface's own atoms could move, but none was added or lost. A structure didn't count if a molecule had come off, if two like added atoms had bonded, if one lay among the held atoms, or if it stood over 6 Å above the starting top. DFT calculated 20 of them and relaxed 17, with PET-MAD-S choosing the optimiser's steps. The lowest in this cell needn't be the real surface's form, nor one that it can reach.", "known_errors": "This kind's check against measurements passed for structures, and missed for energies and levels. In r²SCAN+rVV10, 25 bond lengths of adatoms on metals, Si and Ge were off by a mean 1.3% (0.03 Å), and the commonest site was right in all 30 layers, though for I on Ni(100) the lowest structure was a rebuilt one, and not the measured overlayer. It overbound H, O, Cl and I on metals by a mean 12% of the bond to the free atom (0.41 eV in 14 cases, against a mark of 8%), and by 28% in the four with a halogen. On those 14, rev-vdW-DF2 erred by 12% and RPBE by 5%. They take the lowest calculated coverage, which can be below the measured one. In r²SCAN+rVV10, eight changes of a work function, ionisation energy or electron affinity were off by a mean 38% (0.51 eV, against a mark of 25%), and 11 of 12 measured signs were right. The largest error was 87% (2.6 eV), for O on diamond, where the search found a rebuilt layer that the real surface needn't have. Against nine measured enthalpies of reactions among main-group gases, the bare electronic energies were off by a mean 2% (0.16 eV) in r²SCAN+rVV10, 8% in RPBE, 5% in rev-vdW-DF2 and 2% in HSE06. Against four of tungsten's fluorides, which also lack spin–orbit coupling, r²SCAN+rVV10 overbound by a mean 7% (0.9 eV). Removal energies haven't been checked against measurements, and aren't etch rates. They can jump by several eV between coverages, with how well the hole heals. Of about 1,600 whose remaining atoms another calculation also reached, a fifth were over 10% lower with the rest in its lowest known form. RPBE's removal energies can be far below the others'. In one test each on Si, TiN and HfO₂, relaxing the slabs in RPBE at its own volume raised them by 1, 5 and 19% (up to 0.65 eV), which closed under a fifth of that difference. A second search, twice as hard and from another seed, ended over 0.05 eV a cell above or below the first in 3 of 78 plain overlayers, and in 33 of 76 rebuilt layers. Those 33 differed by a median 3% of the mean reaction energy (0.04 eV), and four by over 10%. On the same structures and one k-point, VASP differed from our DFT code by a mean 0.7% in both 173 reaction energies (0.01 eV) and 100 removal energies (0.03 eV). Lower structures can still have been missed. A rebuilt layer's shift of levels depends on the structure that its search ended in, which all the methods share. In 76 such layers a second search moved it by a mean 22% (0.24 eV) in r²SCAN+rVV10, and by up to 2 eV, with a change of sign. It moved 78 plain overlayers' shifts by a mean 4%, and seven of those by 0.05 to 0.5 eV.", "doubts": ["Some of these results are doubtful; see the notes after them."], "lowest_structure_in_r²SCAN+rVV10": "Back bonds broken in the cell: 9. Added atoms that lie beneath a neighbour: 3. Atoms other than H, N, O, S and halogens that lie over 1.2 Å from the starting places that they best match: 1 Pt (up to 5.7 Å; 1 lifted by over 1.5 Å, and at most 3.9).", "reaction_energies_eV (negative is downhill)": [{"reaction": "1/2 Br₂(g) → Br(surface)", "mean_from_the_starting_surface": {"r²SCAN+rVV10": -1.21, "RPBE": -0.53, "rev-vdW-DF2": -1.03}, "methods_on_its_sign": "they agree", "mean_from_6_to_9_in_the_cell": {"r²SCAN+rVV10": -0.73, "RPBE": -0.11, "rev-vdW-DF2": -0.6}}, {"reaction": "Br(g) → Br(surface)", "mean_from_the_starting_surface": {"r²SCAN+rVV10": -2.38, "RPBE": -1.65, "rev-vdW-DF2": -2.27}, "methods_on_its_sign": "they agree"}, {"reaction": "HBr(g) → Br(surface) + 1/2 H₂(g)", "mean_from_the_starting_surface": {"r²SCAN+rVV10": -0.68, "RPBE": -0.06, "rev-vdW-DF2": -0.58}, "methods_on_its_sign": "they agree"}], "taking_off_an_atom": {"about": "The energy to take one atom of the surface into the gas, alone or with ligands from within 5 Å. PET-MAD-S ranked up to 12 unlike atoms that have enough within that reach, mostly with only their own and the nearest others, and DFT relaxed what the easiest of those left behind. That had no further search, so each value is an upper bound on its reaction's energy in this cell. A lone atom was taken from a modified site. Bonds and moves are net changes, since a like atom can drop into the hole. Only these products were tried.", "from_this_surface": [{"leaves_as": "PtBr₂(g)", "its_unpaired_electrons_in_r²SCAN+rVV10": 2, "energy_eV": {"r²SCAN+rVV10": 2.66, "RPBE": 1.48, "rev-vdW-DF2": 2.47}, "methods_on_the_sign": "they agree", "bonds_cut": {"Pt–Br": 3}, "its_ligands": "It had 2 of its 2 ligands already.", "atoms_tried": 9, "largest_move_of_the_rest_Å": 0.09}, {"leaves_as": "PtBr₄(g)", "its_unpaired_electrons_in_r²SCAN+rVV10": 2, "energy_eV": {"r²SCAN+rVV10": 3.25, "RPBE": 0.84, "rev-vdW-DF2": 2.8}, "methods_on_the_sign": "they agree", "bonds_cut": {"Pt–Br": 3}, "its_ligands": "It had 4 of its 4 ligands already.", "atoms_tried": 9, "largest_move_of_the_rest_Å": 0.86, "with_the_rest_in_its_lowest_known_form": {"about": "Another calculation reached a lower structure of the remaining atoms, by taking PtBr off the surface with added Br (6 in the cell). Getting there from this one may take several hops, which weren't calculated.", "energy_eV": {"r²SCAN+rVV10": 2.73, "RPBE": 0.23, "rev-vdW-DF2": 2.33}}}], "from_the_starting_surface": [{"leaves_as": "Pt(g)", "its_unpaired_electrons_in_r²SCAN+rVV10": 2, "energy_eV": {"r²SCAN+rVV10": 7.4, "RPBE": 5.82, "rev-vdW-DF2": 7.03}, "methods_on_the_sign": "they agree", "bonds_cut": {"Pt–Pt": 9}, "atoms_tried": 1, "largest_move_of_the_rest_Å": 0.11, "doubts": ["Some of these results are doubtful; see the notes after them."], "notes_on_the_results": {"doubts": ["It's magnetic in r²SCAN+rVV10 (11.0 μB over all atoms) but hardly or not at all in RPBE, so that may be r²SCAN's known excess of magnetism."]}}]}, "the_modified_layer": {"about": "All in r²SCAN+rVV10, as means over each group. For the surface's own atoms, two numbers are the values before and after the modification. Bonds are judged by distance. A back bond joins two of the starting surface's atoms, other than H and terminal groups, and counts as broken once it's 25% longer or another atom has gone into it. ICOHP (more negative for a stronger covalent bond, and not a bond energy) and the bond order ICOBI come from our DFT code's own, still provisional projection, and compare only between bonds of the same elements. Bader's charges are left out where their basins are in doubt. Löwdin's depend on the projection, and show only trends.", "added_atoms": [{"atoms": "4 Br, bonded to 2 Pt", "height_over_those_Å": 2.07, "Bader_charge_e": -0.16, "Löwdin_charge_e": -0.14, "Br–Pt": {"length_Å": 2.517, "range_Å": [2.46, 2.59], "ICOHP_eV": -2.05, "ICOBI": 0.34}}, {"atoms": "3 Br, bonded to 2 Pt, with at least one of those over 0.6 Å above it", "height_over_those_Å": 0.51, "Bader_charge_e": -0.13, "Löwdin_charge_e": -0.1, "Br–Pt": {"length_Å": 2.472, "range_Å": [2.41, 2.55], "ICOHP_eV": -2.33, "ICOBI": 0.39}}, {"atoms": "2 Br, bonded to 1 Pt", "height_over_those_Å": 1.51, "Bader_charge_e": -0.27, "Löwdin_charge_e": -0.28, "Br–Pt": {"length_Å": 2.412, "ICOHP_eV": -2.96, "ICOBI": 0.59}}], "lowest_and_highest_added_atom_over_the_starting_top_Å": [1.78, 5.44], "mean_distance_to_the_nearest_like_added_atom_Å": {"Br": 3.37}, "the_surface's_atoms": [{"atoms": "11 Pt, bonded to 1 Br of the added atoms", "rise_Å": -0.01, "Bader_charge_e": [-0.05, 0.08], "change_of_Löwdin_charge_e": 0.14, "size_of_the_Hirshfeld_moment_μB": [0.18, 0.01], "back_bonds_an_atom": {"before": 9.0, "kept": 8.5, "broken": 0.5}, "kept_back_bonds": {"to": "Pt", "length_Å": [2.783, 2.777], "ICOHP_eV": [-1.08, -1.05], "ICOBI": [0.183, 0.168]}}, {"atoms": "1 lifted Pt, bonded to 5 Br of the added atoms", "rise_Å": 3.92, "Bader_charge_e": [-0.06, 0.53], "change_of_Löwdin_charge_e": 0.6, "size_of_the_Hirshfeld_moment_μB": [0.18, 0.39], "back_bonds_an_atom": {"before": 9.0, "kept": 0.0, "broken": 9.0}}], "broken_back_bonds_in_the_cell": 9, "the_cell's_net_and_summed_absolute_moments_μB": {"before": [14.55, 14.5], "after": [0.71, 0.8]}}, "levels_eV": {"work_function_before_and_after": {"r²SCAN+rVV10": [5.79, 6.58], "RPBE": [5.5, 6.22], "rev-vdW-DF2": [5.93, 6.45]}, "its_change": {"r²SCAN+rVV10": 0.79, "RPBE": 0.72, "rev-vdW-DF2": 0.52}}, "other_structures": {"others_that_r²SCAN+rVV10_relaxed_to_within_0.01_to_0.2_eV_a_cell": 8, "some_with_other_sites_or_bonds (which needn't be the next lowest)": [{"r²SCAN+rVV10_energy_above_this_one_eV_a_cell": 0.0, "added_atoms": "3 Br bonded to 1 Pt; 3 Br bonded to 2 Pt; 2 Br bonded to 2 Pt, with at least one of those over 0.6 Å above it; 1 Br bonded to 3 Pt, with at least one of those over 0.6 Å above it. Broken bonds of the surface's own: 9."}, {"r²SCAN+rVV10_energy_above_this_one_eV_a_cell": 3.34, "added_atoms": "5 Br bonded to 1 Pt; 2 Br bonded to 3 Pt, in an fcc hollow; 1 Br bonded to 2 Pt; 1 Br bonded to 3 Pt, in an hcp hollow. Broken bonds of the surface's own: 0."}]}, "structure": {"about": "Relaxed in r²SCAN+rVV10, in Cartesian Å, and without its 36 deepest atoms.", "cell": [[9.615, 0.0, 0.0], [-4.807, 8.327, 0.0], [0.0, 0.0, 29.0]], "added": ["Br 1.30 6.90 16.49", "Br -1.88 8.27 16.48", "Br 3.60 1.60 13.62", "Br 6.85 0.21 13.62", "Br -0.76 6.32 13.49", "Br 2.77 4.94 13.18", "Br -4.29 7.60 13.17", "Br 6.54 4.07 13.07", "Br 0.04 2.76 12.83"], "others": ["Pt 0.00 8.25 14.97", "Pt 3.96 1.34 11.20", "Pt 6.40 0.00 11.19", "Pt -0.78 6.81 11.13", "Pt 1.62 5.58 11.05", "Pt -3.16 8.26 11.04", "Pt 6.32 2.73 11.02", "Pt 3.96 4.16 11.01", "Pt 4.04 6.96 11.00", "Pt 6.43 5.49 10.96", "Pt 8.74 1.44 10.94", "Pt 1.59 2.77 10.92", "Pt 0.83 6.96 8.88", "Pt -1.59 8.29 8.88", "Pt 5.60 1.40 8.86", "Pt -1.55 5.52 8.82", "Pt 8.02 0.06 8.79", "Pt 0.76 4.19 8.79", "Pt 3.16 2.74 8.78", "Pt -1.60 2.84 8.78", "Pt 3.20 5.58 8.74", "Pt -3.97 6.89 8.73", "Pt 5.56 4.14 8.73", "Pt 0.80 1.36 8.71"]}, "notes_on_the_results": {"doubts": ["It's magnetic in r²SCAN+rVV10 (0.8 μB over all atoms) but hardly or not at all in RPBE, so that may be r²SCAN's known excess of magnetism.", "Of the starting surface: It's magnetic in r²SCAN+rVV10 (14.5 μB over all atoms) but hardly or not at all in RPBE, so that may be r²SCAN's known excess of magnetism."]}, "run_times": ["r²SCAN+rVV10 relaxation of the starting surface in our DFT code, with other functionals' single points (60 atoms): 2,117 s on 16 vCPUs (AMD EPYC).", "r²SCAN+rVV10 relaxations of a gas in our DFT code, with other functionals' single points, 7 runs (1 to 5 atoms): 29 to 3,053 s each on 8 vCPUs (AMD EPYC).", "relaxations with the treatment undone, on the learned potential PET-MAD-S (1.6): 13 s on 32 vCPUs (AMD EPYC).", "r²SCAN+rVV10 relaxations of the surfaces that products leave behind, in our DFT code, with other functionals' single points, 2 runs (59 to 66 atoms): 1,170 to 3,118 s each on 32 vCPUs (AMD EPYC).", "basin hopping on the learned potentials PET-MAD-XS and PET-MAD-S (1.6), 2 runs (69 atoms): 1,066 to 1,390 s each on 16 vCPUs (AMD EPYC).", "random changes to structures, with no calculation: 13 s on 4 vCPUs (AMD EPYC).", "relaxations with a learned potential, and not DFT, 4 runs (69 atoms): 1 to 16 s each on one shared H100.", "r²SCAN+rVV10 relaxations of a coverage's candidates in our DFT code, with other functionals' single points (69 atoms): 12,644 s on 32 vCPUs (AMD EPYC)."]}